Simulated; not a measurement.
{"formula": "HgB2C8N8", "space_group": "P-3m1", "property": "spin–orbit splittings at the band edges", "method": {"name": "r²SCAN with spin–orbit coupling", "program": "dft", "known_error": "In our tests on 11 semiconductors with no atom heavier than tellurium, r²SCAN's split-off energies were typically 5% under the measured ones (in Carrier and Wei, arXiv:cond-mat/0403409), while its gaps are usually too narrow, and its spin splittings have had only one test against measurement (Sakano et al., arXiv:1205.3005)."}, "notes": ["The bands, and so the gap, were made self-consistent with spin–orbit coupling, with no atom moved.", "The crystal has an inversion, which with time reversal keeps every level twofold, so no band's spins are split.", "Coordinates of k are in the reciprocal axes of the conventional cell.", "The remaining notes are on the crystal's structure and ground state.", "The gap in r²SCAN+rVV10 is typically 20 to 30% too narrow, by our tests.", "With spin–orbit coupling a gap in r²SCAN+rVV10 is usually too narrow, so it needn't be nearer the real one than the gap without."], "values": {"r²SCAN_gap_without_the_coupling_eV": 5.05, "r²SCAN_gap_with_the_coupling_eV": 4.93, "valence_top_at": "near k = (0, 0, 0.25)", "conduction_bottom_at": "Γ", "valence_spin_splitting_meV": 0, "valence_spin_splitting_coefficient_α_eV_Å": 0, "conduction_spin_splitting_meV": 0, "conduction_spin_splitting_coefficient_α_eV_Å": 0}, "structure": {"cell": {"a": 7.804, "c": 5.875}, "sites": [["Hg", "1a", 0, 0, 0], ["B", "2d", "1/3", "2/3", 0.385], ["C", "2d", "1/3", "2/3", 0.6541], ["C", "6i", 0.223, 0.777, 0.2947], ["N", "2d", "1/3", "2/3", 0.8503], ["N", "6i", 0.1421, 0.8579, 0.2343]], "relaxed_in": "r²SCAN+rVV10", "starting_structure": "a calculated one from the Open Quantum Materials Database"}, "ground_state": {"method": "r²SCAN+rVV10", "program": "dft", "energy_above_hull_meV_per_atom": 680, "magnetic_order": "none"}, "notes_on_the_results": {"notes": ["Without the coupling, neither edge is a threefold level that lies clear of the other bands, so no split-off energy is given."]}, "run_times": {"this_property": ["r²SCAN single point, 2 runs (19 atoms): 4 s (36 k-points) and 9 s (175 k-points) on 4 vCPUs.", "r²SCAN single point with band energies (19 atoms, 36 k-points, bands at 52 k-points): 7 s on 16 vCPUs (AMD EPYC).", "r²SCAN single point with band energies (19 atoms, 36 k-points, bands at 21 k-points): 7 s on 4 vCPUs (AMD EPYC 9R45).", "r²SCAN+SOC single point with band energies (19 atoms, 36 k-points, with a search for the band edges over many further k-points): 5 s on 16 vCPUs (AMD EPYC).", "Together these used 4.5 vCPU-minutes."]}}